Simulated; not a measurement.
{"formula": "FeTe", "space_group": "P2_1/m", "property": "relaxed structure and ground state", "method": {"name": "vdW-DF2", "program": "VASP 6.6.1", "in_general": "The crystal is relaxed with density functional theory in VASP, a plane-wave PAW code, using vdW-DF2, a nonlocal van der Waals functional, with spin. DFT starts from a learned potential's guess (PET-MAD or PET-OMat) where that lies near the starting structure, and from the starting structure too where the guess goes far. A few collinear magnetic orders are tried wherever a moment survives, and the relaxation keeps the starting symmetry unless such an order lowers it. All this is at 0 K, for perfectly ordered crystals, without zero-point energy, spin–orbit coupling or a Hubbard U. VASP gives the energies, forces and stresses, and our own optimiser moves the atoms and the cell, with the stress corrected for the finite cutoff.", "caveats": ["This functional's exchange is a GGA's, which makes a magnetic insulator's gap far too narrow, or closes it. In our test rev-vdW-DF2 gave NiCl₂ 1.0 eV, where HSE06 gave 4.2.", "The ground state's runs didn't search the filling of the open d or f shell, so a state of lower energy, perhaps with a gap, may have been missed.", "Real crystals have extra Fe between the layers, as in Fe₁.₀₅Te. It is left out here."]}, "notes": ["This functional's exchange is a GGA's, which makes a magnetic insulator's gap far too narrow, or closes it. In our test rev-vdW-DF2 gave NiCl₂ 1.0 eV, where HSE06 gave 4.2."], "values": {"volume_Å3_per_atom": 26.85, "density_g_per_cm3": 5.67, "formation_energy_eV_per_atom": -0.039, "band_gap_eV": 0.0, "magnetic_order": "antiferromagnetic", "net_spin_moment_μB_per_formula_unit": 0.0, "largest_atomic_spin_moment_μB": 2.6}, "structure": {"cell": {"a": 4.023, "b": 3.92, "c": 6.818, "beta": 92.65}, "sites": [["Fe", "2e", 0.2229, 0.25, 0.0069], ["Te", "2e", 0.7351, 0.25, 0.2622]], "relaxed_in": "vdW-DF2", "starting_structure": "a calculated one from the Materials Project", "before_relaxation": {"space_group": "P4/nmm", "origin_choice": 2, "cell": {"a": 3.656, "c": 6.515}, "sites": [["Fe", "2a", 0.75, 0.25, 0], ["Te", "2c", 0.25, 0.25, 0.2797]]}}, "notes_on_the_results": {"notes": ["Relaxed FeTe: space group P2_1/m, 4 atoms in the primitive cell, 26.85 Å³ per atom, 5.67 g/cm³", "The crystal began in space group P4/nmm with 4 atoms in the primitive cell, and lost some of that symmetry.", "Neighbours: Fe has 4 Te (1 at 2.64, 1 at 2.68 and 2 at 2.70 Å) and 4 Fe (2 at 2.66 and 2 at 2.97 Å) [FeTe₄ tetrahedron, angles 93 to 121°]. Te has 4 Fe (1 at 2.64, 1 at 2.68 and 2 at 2.70 Å).", "The strongest bonds, judged by their lengths, form layers, and the shortest contact between those is Te–Te at 4.27 Å.", "Formation energy: −0.039 eV per atom, from ferromagnetic bcc Fe (space group Im-3m) and trigonal Te (space group P3_121).", "Magnetism: antiferromagnetic, with no net moment. Spins are parallel out to 2.66 Å, and opposed in all of the Fe–Fe pairs at 2.97 Å and in none at 3.92 Å. The spins form (100) layers 1.8 to 2.2 Å apart, two up and two down. The moments within atomic spheres, whose radii are about 0.4 of each atom's shortest bond and so grow with it, are Fe ±2.60 μB.", "This is the lowest state found from 29 collinear starts. On one structure close to the final one, rougher runs with fewer k-points give the states these energies in meV per Fe, by the share of Fe–Fe pairs that are opposed: half at 2.81 Å, all at 3.97 Å and all at 6.82 Å, −115; half at 2.81 Å, all at 3.97 Å and none at 6.82 Å, −114; this order (half at 2.81 Å, half at 3.97 Å and none at 6.82 Å), −112; all at 2.81 Å, none at 3.97 Å and none at 6.82 Å, −54; parallel, 0. With each relaxed and with the full k-points, this state lies 96 meV per Fe below parallel spins. The order that is lowest in the list ends 13.8 meV per Fe above this one. The list leaves out further states, from −52 up.", "Band gap (vdW-DF2): none, so it is a metal. The density of states at the Fermi level, averaged over about 0.1 eV, is 0.71 per eV per atom."]}, "run_times": {"this_calculation": ["VASP, vdW-DF2 single point, 35 runs (light settings): from 27 s (4 atoms, 216 k-points) to 4.5 min (8 atoms, 144 k-points, spin-polarised) on 16 vCPUs, summing to 58 min.", "VASP, vdW-DF2 single point, 2 runs (16 atoms, spin-polarised, light settings): 3.0 min (54 k-points) and 3.7 min (90 k-points) on 32 vCPUs (AMD EPYC).", "The learned potential PET-OMat, finite-difference Hessian to precondition DFT's relaxation, 25 runs: from 7 s (4 atoms) to 22 s (8 atoms) on 4 vCPUs, summing to 5.2 min.", "VASP, vdW-DF2 relaxation, 22 runs: from 1.8 min (4 atoms, 192 k-points, 5 steps) to 53 min (8 atoms, 576 k-points, spin-polarised, 6 steps) on 16 vCPUs, summing to 6.3 h.", "VASP, vdW-DF2 relaxation, 3 runs (16 atoms, spin-polarised): from 23 min (54 k-points, 4 steps) to 78 min (288 k-points, 4 steps) on 32 vCPUs (AMD EPYC), summing to 2.5 h.", "VASP, vdW-DF2 single point with band energies (8 atoms, 576 k-points, bands at 164 k-points, spin-polarised): 20 min on 16 vCPUs (AMD EPYC).", "Together these used 204 vCPU-hours."]}}